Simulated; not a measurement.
{"formula": "Sc3ZrIn", "space_group": "C2/m", "property": "electric field gradients and quadrupole couplings", "method": {"name": "r²SCAN", "program": "dft", "known_error": "In our tests on 74 crystals, none a known magnet or with a U, 83 quadrupole couplings lay typically 10% from the measured ones, but small ones can be far off, and in four salts with nearly degenerate d orbitals Fe's Mössbauer splittings were mostly 1.6 to 3 times too large."}, "notes": ["The gradients are for atoms at rest. Vzz is the tensor's principal value of largest size. A coupling is the size of eQVzz/h, for the isotope's tabulated quadrupole moment Q (Stone, IAEA, INDC(NDS)-0833, 2021). A site's number counts its element's sites in the structure's order.", "Spin–orbit coupling is left out, which can move the gradients at and beside In. In our tests it moved some heavy elements' by next to nothing, and Bi's in Bi₂Se₃ by over half.", "The gradients are those of the magnetic state, whose order, uneven filling of the orbitals or slight distortion can give a site a gradient or an asymmetry that the structure's symmetry forbids. Where it makes a site's atoms differ, the largest is given. An NQR line leaves out the hyperfine field of that order, which would split it.", "The remaining notes are on the crystal's structure and ground state.", "r²SCAN can give a metal moments that are too large, or that the real one lacks, and can choose the wrong order."], "caution": "Some of these results are doubtful; see the notes after them.", "values": {"sites": {"Sc1": {"Vzz_1e21_V_per_m2": 0.72, "asymmetry": 0.16, "isotope": "45Sc", "quadrupole_coupling_size_MHz": 3.81, "highest_NQR_line_MHz": 0.815}, "Sc2": {"Vzz_1e21_V_per_m2": -0.69, "asymmetry": 0.99, "isotope": "45Sc", "quadrupole_coupling_size_MHz": 3.69, "highest_NQR_line_MHz": 0.706}, "Sc3": {"Vzz_1e21_V_per_m2": 0.73, "asymmetry": 0.62, "isotope": "45Sc", "quadrupole_coupling_size_MHz": 3.87, "highest_NQR_line_MHz": 0.795}, "Zr": {"Vzz_1e21_V_per_m2": -7.78, "asymmetry": 0.27, "isotope": "91Zr", "quadrupole_coupling_size_MHz": 33.1, "highest_NQR_line_MHz": 9.79}, "In": {"Vzz_1e21_V_per_m2": 9.96, "asymmetry": 0.48, "Vzz_axis": "along b (towards a neighbouring In)", "isotope": "115In", "quadrupole_coupling_size_MHz": 186, "highest_NQR_line_MHz": 30.4}}}, "structure": {"cell": {"a": 18.767, "b": 3.374, "c": 7.64, "beta": 103.03}, "sites": [["Sc", "4i", -0.0052, 0, 0.2876], ["Sc", "4i", 0.2018, 0, 0.3213], ["Sc", "4i", 0.1872, 0, 0.8699], ["Zr", "4i", 0.4189, 0, 0.9475], ["In", "4i", 0.383, 0, 0.463]], "relaxed_in": "r²SCAN", "starting_structure": "a calculated one from the Alexandria database"}, "ground_state": {"method": "r²SCAN", "program": "dft", "energy_above_hull_meV_per_atom": 75, "magnetic_order": "ferromagnetic", "kind_of_order_is_decided_in_this_method": false}, "notes_on_the_results": {"notes": ["By Löwdin's projections, In's p orbital along the axis of Vzz holds 0.77 electrons, and the two across it 1.02 each on average. These counts move charge from anions to cations, so they compare only between sites with like neighbours, and to about 0.03 electron. In our tests such counts followed large changes of a gradient, but not always those of about 10%.", "At Sc1, Sc2, Sc3 and Zr, a coarser mesh of k-points may change the gradient by up to a quarter, or by 0.04 × 10²¹ V/m² where it is small.", "Where the asymmetry is near 1, Vzz's sign and axis say little.", "The remaining notes are on the crystal's structure and ground state.", "The magnetic order is undecided, since the lowest states are too close to rank with confidence."]}, "run_times": {"this_property": ["r²SCAN single point with electric field gradients, 2 runs (10 atoms, spin-polarised): 2.0 min (900 k-points) and 3.9 min (1,800 k-points) on 16 vCPUs (AMD EPYC).", "r²SCAN single point (10 atoms, 400 k-points, spin-polarised): 61 s on 16 vCPUs (AMD EPYC).", "Together these used 1.8 vCPU-hours."]}}